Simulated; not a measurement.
{"material": "Nb2InC", "space_group": "P6_3/mmc (194)", "method": "Plane-wave PAW DFT in our DFT code, on a perfect, fully ordered crystal, which may really be disordered, or stable only at another pressure or temperature. The main method, r²SCAN, relaxed it at 0 K within its space group, and searched its primitive cell for a lower electronic or magnetic state. Its Fermi surface is in r²SCAN, PBEsol, LAK (the meta-GGA of Lebeda, Aschebrock and Kümmel), HSE06 and r²SCAN with spin–orbit coupling, all from that structure and any moments, with no further search. Spin–orbit coupling is left out unless it's named. The interpolated bands were cut into sheets at a row of energies, for a thermal mean at 295 K, and Chambers's formula was summed over the electrons' semiclassical orbits on them, without magnetic breakdown. Except in any section on phonons, the scattering isn't calculated. Every state is assumed to have either the same mean free path λ or the same relaxation time, whose size then cancels from the weak-field Hall coefficient. In r²SCAN with spin–orbit coupling the sheets are the program's coarser ones, since the run with the usual ones failed. The Hall tensors for assumed scattering in r²SCAN with spin–orbit coupling, at 295 K, and any bands' parts of them, come instead from further runs, in which our own code summed the weak-field limit of Chambers's formula over the sheets' triangles, with no orbits. Those sheets were cut at the usual accuracy, though in r²SCAN with spin–orbit coupling without the program's optional refinement.", "definitions": "The Hall tensor R is that of E = (R B) × J, and is negative for electrons. Its mean is a third of its trace. The Hall density is 1/|eR|, from that mean, and counts the carriers only for a single round pocket. ρλ is the resistivity times an equal path, and its mean is that of the mean conductivity. The Hall mobility is the size of the mean R over the mean resistivity, so in an anisotropic metal it mixes directions. It's left out where the anisotropy is extreme, or puts it above the mobility for every choice of axes. The ballistic conductance is per area of the named plane. x lies along a, y in the plane of a and b, and z at right angles to both.", "tests": "Our tests, as shares of a Hall tensor's largest component (or of 0.5e-10 m³/C, if that is more), for assumed scattering: in the main method, finer meshes and sheets moved about 4,000 metals' tensors at 0 K by a median 0.3%, about one in 100 by over 10%, and the worst by 56%. Our own sum over the triangles stands in for the orbits where the usual sheets failed, where ρλ differs over tenfold between directions, or where the tensors at 0 and 295 K lie very far apart. In PBEsol, VASP with BoltzTraP2 repeated 131 cells of up to 8 atoms within a median 2.5% for equal paths and 5% for equal times, though a tenth were over about 20% off, and the worst 73%. The finer settings moved the mean transverse magnetoresistance at 100 T nm by a median 0.3% of itself and up to 20%, where it's over 0.001%. HSE06's k-mesh is twice as coarse as the others', and neither it nor the phonons' meshes were tested.", "lab_check": "Our Hall coefficients missed their lab check, which was fixed beforehand for equal paths. In 15 nonmagnetic compounds at room temperature, two of them silicides and none an aluminide, the main method's differed from the measured ones by a median 59%, with one sign wrong, and 5 of 14 elements' signs were wrong too. For equal times the compounds' differed by 57%, with no sign wrong. With the phonons' own scattering they differed by 39%, with no sign wrong, in the 14 that gave a value. Most of the measurements are of films or were read off figures, and three doubtful ones were left out. Other studies of three of our worst misses, which we looked for only afterwards, differ from those used by up to tenfold and lie nearer to ours, so these figures may overstate our errors up to twofold.", "series": ["Crystals in P6_3/mmc with 2 C, 2 In and 4 X in the primitive cell: Hall coefficients", "Crystals in P6_3/mmc with 2 C, 4 Nb and 2 X in the primitive cell: Hall coefficients"], "doubts": ["Some of these results are doubtful; see the notes after them."], "with_the_phonons'_scattering": {"method": "The linearised Boltzmann equation was solved at 295 K, at each functional's own 0 K lattice and without spin–orbit coupling, with harmonic phonons and their couplings from density-functional perturbation theory. It leaves out thermal expansion, anharmonicity, defects and all other scattering. The mean free path is ρλ over the resistivity, averaged over three axes.", "by_method": {"r²SCAN": {"Hall_coefficient_1e-10_m3_C": {"field along a": -3.9, "field along c": -0.174, "mean": -2.66}, "resistivity_uohm_cm": {"along a": 19.8, "along c": 39.3, "mean": 23.7}, "mean_free_path_nm": 6.1, "Hall_mobility_cm2_V_s": 11.0, "cell_lengths_A": [3.181, 3.181, 14.45]}}, "the_resistivity's_lab_check": "This method missed its lab check. At room temperature the main method differed from the measured phonon-limited resistivities of 10 compounds by a factor of 1.6 on average (7 too low). Studies of one compound can differ by 70%. It differed from 16 less certain values, most of which include defects' resistance, by a factor of 1.9 on average (15 too low)."}, "Hall_coefficient_at_295_K_for_assumed_scattering_1e-10_m3_C": {"r²SCAN": {"equal_mean_free_paths": {"field along a": -1.35, "field along c": -0.037, "mean": -0.916}, "equal_relaxation_times": {"field along a": -4.06, "field along c": -0.143, "mean": -2.75}}, "PBEsol": {"equal_mean_free_paths": {"field along a": -1.81, "field along c": -0.494, "mean": -1.37}, "equal_relaxation_times": {"field along a": -4.27, "field along c": -0.289, "mean": -2.94}}, "LAK": {"equal_mean_free_paths": {"field along a": -1.02, "field along c": 0.742, "mean": -0.431}, "equal_relaxation_times": {"field along a": -3.96, "field along c": 0.123, "mean": -2.6}}, "HSE06": {"equal_mean_free_paths": {"field along a": -1.44, "field along c": -0.101, "mean": -0.991}, "equal_relaxation_times": {"field along a": -4.05, "field along c": -0.086, "mean": -2.73}}, "r²SCAN with spin–orbit coupling": {"equal_mean_free_paths": {"field along a": -1.25, "field along c": 0.307, "mean": -0.729}, "equal_relaxation_times": {"field along a": -3.97, "field along c": 0.199, "mean": -2.58}}}, "its_mean_for_equal_paths": {"sign": "All 5 methods with a value have it negative, though they share that assumption.", "range_across_methods_1e-10_m3_C": 0.939, "as_percent_of_their_mean_size": 110.0}, "from_that_mean": {"r²SCAN": {"sign": "as of electrons", "Hall_density_1e22_per_cm3": 6.82, "Hall_density_per_atom": 1.08, "Hall_mobility_for_each_nm_of_path_cm2_V_s": 0.621}, "PBEsol": {"sign": "as of electrons", "Hall_density_1e22_per_cm3": 4.56, "Hall_density_per_atom": 0.721, "Hall_mobility_for_each_nm_of_path_cm2_V_s": 0.931}, "LAK": {"sign": "as of electrons", "Hall_density_1e22_per_cm3": 14.5, "Hall_density_per_atom": 2.29, "Hall_mobility_for_each_nm_of_path_cm2_V_s": 0.289}, "HSE06": {"sign": "as of electrons", "Hall_density_1e22_per_cm3": 6.3, "Hall_density_per_atom": 0.997, "Hall_mobility_for_each_nm_of_path_cm2_V_s": 0.663}, "r²SCAN with spin–orbit coupling": {"sign": "as of electrons", "Hall_density_1e22_per_cm3": 8.56, "Hall_density_per_atom": 1.35, "Hall_mobility_for_each_nm_of_path_cm2_V_s": 0.486}}, "by_band_in_r²SCAN_for_equal_paths": {"about": "The bands near the Fermi level, upwards in energy, but for those with next to no part. Two that a screw axis sticks together on a face of the zone count as one.", "bands": [{"percent_of_the_conductivity": 96.8, "part_of_the_mean_Hall_coefficient_1e-10_m3_C": 0.149}, {"percent_of_the_conductivity": 3.2, "part_of_the_mean_Hall_coefficient_1e-10_m3_C": -1.06}]}, "magnetoresistance": {"about": "The rise of the resistivity in a field, in % and to no finer than 0.001, for equal paths. It depends only on the field times the path. A mean is over fields and currents along x, y and z. These values have no lab check.", "transverse_mean": {"r²SCAN": {"100 T nm": 1.1, "1000 T nm": 28.0}, "PBEsol": {"100 T nm": 1.0, "1000 T nm": 29.0}, "LAK": {"100 T nm": 1.0, "1000 T nm": 27.0}, "HSE06": {"100 T nm": 1.0, "1000 T nm": 28.0}, "r²SCAN with spin–orbit coupling": {"100 T nm": 1.5, "1000 T nm": 45.0}}, "longitudinal_mean": {"r²SCAN": {"100 T nm": 0.54, "1000 T nm": 13.0}, "PBEsol": {"100 T nm": 0.53, "1000 T nm": 13.0}, "LAK": {"100 T nm": 0.53, "1000 T nm": 13.0}, "HSE06": {"100 T nm": 0.52, "1000 T nm": 13.0}, "r²SCAN with spin–orbit coupling": {"100 T nm": 0.4, "1000 T nm": 11.0}}, "in_r²SCAN_at_100_T_nm": {"field along x": {"current along x": 0.45, "current along y": 0.67, "current along z": 1.2}, "field along y": {"current along x": 0.67, "current along y": 0.45, "current along z": 1.2}, "field along z": {"current along x": 1.3, "current along y": 1.3, "current along z": 0.71}}}, "Fermi_surface": {"r²SCAN": {"rho_lambda_1e-16_ohm_m2": {"along a": 12.7, "along c": 21.5, "mean": 14.7}, "mean_speed_1e5_m_s": 5.41, "ballistic_conductance_1e15_S_m2": {"(0001)": 0.387, "(10-10)": 0.554, "(11-20)": 0.548, "(10-11)": 0.551}}, "PBEsol": {"rho_lambda_1e-16_ohm_m2": {"along a": 12.8, "along c": 20.8, "mean": 14.7}, "mean_speed_1e5_m_s": 5.13, "ballistic_conductance_1e15_S_m2": {"(0001)": 0.394, "(10-10)": 0.55, "(11-20)": 0.548, "(10-11)": 0.549}}, "LAK": {"rho_lambda_1e-16_ohm_m2": {"along a": 12.6, "along c": 23.6, "mean": 14.9}, "mean_speed_1e5_m_s": 5.52, "ballistic_conductance_1e15_S_m2": {"(0001)": 0.365, "(10-10)": 0.556, "(11-20)": 0.548, "(10-11)": 0.552}}, "HSE06": {"rho_lambda_1e-16_ohm_m2": {"along a": 12.9, "along c": 21.8, "mean": 14.9}, "mean_speed_1e5_m_s": 6.31, "ballistic_conductance_1e15_S_m2": {"(0001)": 0.381, "(10-10)": 0.546, "(11-20)": 0.541, "(10-11)": 0.544}}, "r²SCAN with spin–orbit coupling": {"rho_lambda_1e-16_ohm_m2": {"along a": 12.9, "along c": 22.5, "mean": 15.0}, "mean_speed_1e5_m_s": 5.35, "ballistic_conductance_1e15_S_m2": {"(0001)": 0.37, "(10-10)": 0.547, "(11-20)": 0.54, "(10-11)": 0.544}}}, "at_0_K": {"Hall_coefficient_1e-10_m3_C": {"r²SCAN": {"equal_mean_free_paths": {"field along a": -1.34, "field along c": -0.165, "mean": -0.946}, "equal_relaxation_times": {"field along a": -3.98, "field along c": -0.171, "mean": -2.71}}}, "largest_change_of_a_component_with_finer_meshes_and_sheets_in_r²SCAN": {"equal_mean_free_paths": {"1e-10_m3_C": 0.003, "percent_of_the_largest_component": 0.3}, "equal_relaxation_times": {"1e-10_m3_C": 0.004, "percent_of_the_largest_component": 0.1}}}, "copper_calculated_likewise": {"Hall_coefficient_at_295_K_1e-10_m3_C": {"with_the_phonons'_scattering": {"r²SCAN": -0.399, "PBEsol": -0.389, "RPBE": -0.477}, "equal_mean_free_paths": {"r²SCAN": -0.357, "PBEsol": -0.358, "LAK": -0.35, "HSE06": -0.375}, "equal_relaxation_times": {"r²SCAN": -0.452, "PBEsol": -0.453, "LAK": -0.444, "HSE06": -0.472}}, "transverse_magnetoresistance_at_100_T_nm_percent": {"r²SCAN": 0.027, "PBEsol": 0.027, "LAK": 0.027, "HSE06": 0.028}}, "structure_in_r²SCAN": {"conventional_cell": {"lengths_A": [3.1808, 3.1808, 14.4505], "angles_deg": [90.0, 90.0, 120.0]}, "primitive_vectors_A": [[3.1808, 0.0, 0.0], [-1.5904, 2.7546, 0.0], [0.0, 0.0, 14.4505]], "fractional_sites": [["Nb", 0.3333, 0.6667, 0.5825], ["Nb", 0.6667, 0.3333, 0.0825], ["Nb", 0.6667, 0.3333, 0.4175], ["Nb", 0.3333, 0.6667, 0.9175], ["In", 0.3333, 0.6667, 0.25], ["In", 0.6667, 0.3333, 0.75], ["C", 0.0, 0.0, 0.0], ["C", 0.0, 0.0, 0.5]]}, "notes_on_the_results": {"doubts": ["In HSE06 the program warned of a possible lower state, with a gap or unpaired spins, though true metals can get that warning too. None was searched for."]}, "run_times": ["r²SCAN relaxation of the crystal, with a search for lower electronic states, in our DFT code (8 atoms): 107 s on 32 vCPUs (Intel Xeon).", "r²SCAN Fermi sheets at 295 K, with their orbits in a magnetic field, in our DFT code (8 atoms): 220 s on 16 vCPUs (AMD EPYC).", "r²SCAN Fermi sheets at 0 K, with their orbits in a magnetic field, in our DFT code, 2 runs (8 atoms): 23 to 26 s each on 16 vCPUs (AMD EPYC, AMD EPYC 9755).", "PBEsol Fermi sheets at 295 K, with their orbits in a magnetic field, in our DFT code (8 atoms): 197 s on 16 vCPUs (Intel Xeon).", "LAK Fermi sheets at 295 K, with their orbits in a magnetic field, in our DFT code (8 atoms): 157 s on 16 vCPUs (AMD EPYC).", "HSE06 Fermi sheets at 295 K, with their orbits in a magnetic field, in our DFT code (8 atoms): 168 s on 16 vCPUs (AMD EPYC).", "r²SCAN with spin–orbit coupling Fermi sheets at 295 K, with their orbits in a magnetic field, in our DFT code, in which at least one calculation stopped for want of memory: 172 s on 16 vCPUs (Intel Xeon).", "r²SCAN with spin–orbit coupling Fermi sheets at 295 K, with their orbits in a magnetic field, in our DFT code (8 atoms): 51 s on 16 vCPUs (AMD EPYC 9755).", "r²SCAN phonons and their Hall coefficient, in our DFT code (8 atoms): 1,348 s on 32 vCPUs (Intel Xeon).", "r²SCAN with spin–orbit coupling Fermi sheets at 295 K, for the sum over their triangles, in our DFT code (8 atoms): 96 s on 16 vCPUs (Intel Xeon)."]}